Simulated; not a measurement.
{"formula": "Na10Se4S", "space_group": "I4/m", "property": "effective masses", "method": {"name": "r²SCAN+rVV10 without spin–orbit coupling or phonons, as the bare bands' conductivity masses, averaged over each edge's carriers at 300 K", "program": "The DFT code and BoltzTraP2 26.3.1", "known_error": "In our tests against HSE06 with spin–orbit coupling, r²SCAN's mean masses were 8% off for the electrons of 12 semiconductors and 13% off for the holes of nine, which were mostly too light."}, "notes": ["A carrier's mass is the harmonic mean over directions.", "The distance to the next band is the least at one k-point, among the states within 0.1 eV of the edge.", "Spin–orbit coupling splits a degenerate valence top, and can make the holes' density-of-states mass lighter.", "The remaining notes are on the crystal's structure and ground state.", "The gap in r²SCAN+rVV10 is typically 20 to 30% too narrow, by our tests."], "structure": {"cell": {"a": 10.587, "c": 6.697}, "sites": [["Na", "4d", 0, 0.5, 0.25], ["Na", "16i", 0.0985, 0.1963, 0.2453], ["Se", "8h", 0.2012, 0.3997, 0], ["S", "2a", 0, 0, 0]], "relaxed_in": "r²SCAN+rVV10", "starting_structure": "a calculated one from the Alexandria database"}, "values": {"electron_mass_mₑ": 0.28, "electron_density_of_states_mass_mₑ": 0.27, "effective_density_of_conduction_states_at_300_K_per_cm3": 3.5e+18, "conduction_bottom_at": "Γ", "distance_to_the_next_conduction_band_eV": 1.84, "hole_mass_mₑ": 2.9, "hole_masses_by_direction_mₑ": {"in the ab plane": 3.0, "along c": 2.8}, "hole_density_of_states_mass_mₑ": 10, "effective_density_of_valence_states_at_300_K_per_cm3": 8.2e+20, "valence_top_at": "Γ", "distance_to_the_next_valence_band_eV": 0.0}, "ground_state": {"method": "r²SCAN+rVV10", "program": "dft", "energy_above_hull_meV_per_atom": 2, "magnetic_order": "none"}, "notes_on_the_results": {"notes": ["Two bands meet at the valence top, to within 5 meV."]}, "run_times": {"this_property": ["r²SCAN+rVV10 single point with band energies, 6 runs (15 atoms, 32 k-points): from 9 s (bands at 28 k-points) to 49 s (bands at 320 k-points) on 16 vCPUs, summing to 2.1 min.", "BoltzTraP2, band interpolation and Boltzmann transport (15 atoms, 9 bands, 549 irreducible k-points): 13 s on 4 vCPUs (Intel Xeon).", "Together these used 34 vCPU-minutes."]}}